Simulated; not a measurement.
{"property": "adsorption energy", "adsorbate": "AlCl3", "adsorbate_name": "aluminium trichloride", "adsorbate_formula": "AlCl3", "surface": "bare Re(0001)", "series": ["Adsorption of the methylaluminium chlorides on bare Re(0001), changing the number of Cl", "Adsorption of compounds of Al on bare Re(0001), changing the ligands", "Adsorption of AlCl3 on the close-packed faces of bare metals, changing the metal"], "definition": "The energy of the slab with one adsorbate, less those of the relaxed clean slab and the free adsorbate, so that a negative one means binding. It has no zero-point, thermal or spin–orbit term.", "method": "Plane-wave PAW DFT in our DFT code, with a dipole correction and Gaussian smearing of 0.2 eV, extrapolated to none. r²SCAN+rVV10 relaxed the slabs at a cutoff of 570 eV with a shifted 2×2 mesh, and their energies are single points with a Γ-centred 3×3 mesh. rev-vdW-DF2 and vdW-DF2 each relaxed the lowest structure and its references again, with no search of its own (so a looser form may be lower in it) and with the slab scaled to its own lattice, at 510 eV (570 for vdW-DF2). VASP 6.6.1 repeated the main single points at 600 eV, from two starts of the spins and with a free moment. Its slabs had real-space projectors, and each of their starts began with a rough run in RPBE. The free adsorbate is in a box, at Γ with 0.01 eV of smearing. Our DFT code's cutoffs are the middle of a smooth edge, and its single points have its search for lower electronic states. The slab's runs have no spin.", "slab": "The slab was cut from the bulk crystal, with 4 atomic layers. The lowest 2 are held at the bulk's places. Its cell has 64 Re, and one adsorbate on one side, which is 0.95 per nm².", "search": "The learned potential PET-MAD with D3 and another learned potential proposed poses from 208 starts and 48 further moves. DFT took a few steps in 10 trials, and went on to relax 5. The search was for the whole molecule, and didn't look for its reactions, whose products may lie much lower. Starts were put in contact, so a barrier may lie between the gas and a structure here.", "known_errors": "Against 16 measured energies of NH₃ and small organic molecules on Cu, Ag, Au and Pt, r²SCAN+rVV10 failed our check. It missed them by 0.22 eV on average (31% of their mean), always binding too strongly, and changes between like cases by 0.22 eV (42%). The other methods' errors in the energies were 11% in rev-vdW-DF2, 34% in vdW-DF2 and 55% in RPBE (4 cases). None of those adsorbates had Al or Cl. Against the RPA on its own structures, on Cu, Ru, Mo and TiN, r²SCAN+rVV10 bound molecules more strongly by 0.42 eV on average (44%, in 38 cases), and atoms and radicals by 0.45 eV (12%, in 17). rev-vdW-DF2 did so by 21% and 13%. In 70 random cases, two searches that were at least as thorough as this one differed by over 0.05 eV in five (by up to 1.2 eV, or about 50%), and in a sixth only one of them found a minimum with the molecule whole. So a lower structure is missed in a few per cent or more. In 25 cases, 1.3 to 2 times the area moved the energy by 0.02 eV on average (1%), and 0.19 at most. On ten metallic faces two more held layers moved CO's and O's energies by 0.06 eV on average (2%), and by 0.13 at most.", "notes": ["The energies count from a single molecule, but its vapour can be largely dimers or larger clusters, from which it would bind less strongly."], "adsorption_energy_eV": {"r²SCAN+rVV10": -2.63, "rev-vdW-DF2": -2.29, "vdW-DF2": -1.4, "r²SCAN+rVV10 in VASP": -2.63}, "agreement": "The 3 functionals agree on the sign. They span 1.23 eV, or 47% of r²SCAN+rVV10's value.", "the_same_from_half_of_Al2Cl6_eV": {"r²SCAN+rVV10": -1.91, "rev-vdW-DF2": -1.66, "vdW-DF2": -0.91, "r²SCAN+rVV10 in VASP": -1.9}, "log10_of_the_desorption_rate_per_s": {"about": "Only an estimate, which takes the binding energy for the barrier. Its prefactor of 1e16 per second is assumed, and could be off by two or three powers of ten. Each 0.1 eV of error in the energy is about another, and r²SCAN+rVV10 mostly binds too strongly, so the true rate is probably higher, and may lie outside the range. A reaction may come first.", "150 °C": {"r²SCAN+rVV10": -15, "range_over_the_functionals": [-15, -1]}, "300 °C": {"r²SCAN+rVV10": -7, "range_over_the_functionals": [-7, 4]}}, "in_r²SCAN+rVV10": {"geometry": {"about": "A bond here is a distance within 0.4 Å of the sum of two covalent radii, or 0.3 Å with H.", "binding": "Its Al is bonded to 3 Re of the surface; 3 of its Cl are each bonded to 1 Re of the surface.", "bonds_to_the_surface": {"adsorbate Al (which had bonds to 3 Cl) to surface Re": {"ang": [2.67, 2.67, 2.67], "bond_index_ICOBI": [0.28, 0.28, 0.28]}, "adsorbate Cl (which had bonds to 1 Al) to surface Re": {"ang": [2.74, 2.75, 2.75], "bond_index_ICOBI": [0.19, 0.18, 0.18]}}, "height_of_its_lowest_Al_over_the_outermost_Re_ang": 2.15, "its_most_changed_bonds_free_and_adsorbed_ang": {"Al–Cl": [[2.066, 2.171], [2.066, 2.17], [2.066, 2.169]]}, "angles_free_and_adsorbed_deg": {"at its bonded Al": [[120.0, 120.0, 120.0], [112.1, 112.1, 112.1]]}, "largest_move_in_the_slab_but_for_H_ang": {"Re": 0.1}, "shortest_distance_to_its_periodic_images_ang": 7.41}, "parts_of_the_energy_eV": {"straining_the_slab": 0.2, "straining_the_adsorbate": 0.81, "joining_the_two_in_those_shapes": -3.64}, "rVV10's_term_within_the_whole_eV": -0.59, "bader_charges_e": {"net_on_the_adsorbate's_atoms": -0.02, "at_its_closest_bonds_before_and_after": {"adsorbate Al (which had bonds to 3 Cl)": [2.44, 2.26], "adsorbate Cl (which had bonds to 1 Al)": [-0.81, -0.76], "surface Re": [-0.08, -0.17]}}, "dipole_of_the_free_adsorbate_debye": 0.0, "work_function_clean_and_covered_eV": [5.11, 5.0], "d_band_centre_of_the_clean_site_from_the_fermi_level_eV": {"Re": -0.39}, "vibrations": {"about": "Harmonic and unscaled. The slab is fixed but for atoms bonded to the adsorbate (unless 6.5 or more times as heavy as their partner), so some modes are partly the slab's. The zero-point change is with all of it fixed. The adsorbed list has only modes with over 12% of their kinetic energy on the adsorbate. Modes against the surface are rough, and those under 100 cm⁻¹ aren't listed.", "free_per_cm": [626, 624, 385, 200, 146, 145], "adsorbed_per_cm": [478, 476, 367, 259, 174, 170, 169, 120, 119, 118, 107, 105], "change_of_zero_point_energy_on_adsorption_eV": 0.02}, "other_relaxed_structures": [{"binding": "Its Al is bonded to 3 Re of the surface; 3 of its Cl are each bonded to 1 Re of the surface.", "closest_bonds": ["adsorbate Al (which had bonds to 3 Cl) to surface Re, 2.69 Å", "adsorbate Al (which had bonds to 3 Cl) to surface Re, 2.69 Å"], "energy_from_the_same_zero_eV": -2.59}, {"binding": "It is split into AlCl2 (bonded to the surface's Re) and Cl (bonded to the surface's Re). Within the adsorbate 1 Al–Cl bond opened.", "energy_from_the_same_zero_eV": -2.58}], "structure": {"about": "In Å, from the slab's nearest atom, with z along the outward normal.", "cell_ang": [[11.006, 0.0, 0.0], [-5.503, 9.532, 0.0], [0.0, 0.0, 28.0]], "adsorbate": ["Al 0.00 1.66 2.09", "Cl -1.80 2.70 2.71", "Cl 0.00 -0.42 2.72", "Cl 1.80 2.70 2.72"], "nearest_atoms_of_the_slab": ["Re 0.00 0.00 0.00", "Re 1.44 2.49 0.00", "Re -1.44 2.49 0.00", "Re 4.14 2.46 -0.08", "Re 1.38 -2.33 -0.08", "Re 2.76 4.85 -0.07", "Re -1.38 -2.33 -0.07", "Re -2.76 4.85 -0.08", "Re -4.15 2.46 -0.08", "Re 2.78 0.06 -0.07", "Re -2.77 0.06 -0.08", "Re 0.00 4.86 -0.08"]}}, "as_the_other_functionals_relaxed_it": {"rev-vdW-DF2": {"lattice_longer_by_percent": 0.5, "bond_from_its_Al_to_Re_ang": 2.68}, "vdW-DF2": {"lattice_longer_by_percent": 3.0, "binding": "Its Al is bonded to 3 Re of the surface; 1 of its Cl is bonded to 1 Re of the surface.", "bond_from_its_Al_to_Re_ang": 2.8}}, "orbital_levels_from_the_vacuum_eV": {"about": "An empty level within 1.2 eV of the vacuum is left out.", "r²SCAN+rVV10": {"free_adsorbate": {"highest_filled": -8.32, "lowest_empty": -1.8}}}, "runs_below": "They are those on the slab with its adsorbate, and any that ran out of memory. The references' had like inputs, and are left out with their warnings. The first steps were stopped after six on purpose, which our DFT code can call a failure.", "run_times": ["relaxations with a learned potential, and not DFT (68 atoms): 13 s on one shared H100.", "search for poses with the learned potential PET-MAD-S 1.6.0 and D3 (68 atoms): 449 s on 16 vCPUs (AMD EPYC).", "r²SCAN+rVV10 first steps from several poses in our DFT code, 3 runs (68 atoms): 291 to 630 s each on 8 vCPUs (AMD EPYC).", "r²SCAN+rVV10 relaxation in our DFT code, 3 runs (68 atoms): 115 to 138 s each on 8 vCPUs (AMD EPYC).", "r²SCAN+rVV10 forces at displaced structures, for vibrations, in our DFT code (68 atoms): 8,088 s on 8 vCPUs (Intel Xeon).", "run in our DFT code that needed more memory: 550 s on 8 vCPUs (Intel Xeon).", "r²SCAN+rVV10 single point in our DFT code (68 atoms): 274 s on 16 vCPUs (AMD EPYC).", "r²SCAN+rVV10 single point in our DFT code, 2 runs (68 atoms): 309 to 399 s each on 8 vCPUs (AMD EPYC).", "rev-vdW-DF2 relaxation in our DFT code (68 atoms): 130 s on 8 vCPUs (Intel Xeon).", "rev-vdW-DF2 single point in our DFT code (68 atoms): 141 s on 8 vCPUs (Intel Xeon).", "vdW-DF2 relaxation in our DFT code (68 atoms): 207 s on 8 vCPUs (Intel Xeon).", "vdW-DF2 single point in our DFT code (68 atoms): 135 s on 8 vCPUs (Intel Xeon)."]}